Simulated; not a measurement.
{"formula": "Ru2PdGa3", "space_group": "P4/mmm", "property": "plasma frequency and Fermi velocity", "method": {"name": "r²SCAN", "program": "The DFT code and BoltzTraP2 26.3.1", "known_error": "In our tests on 28 metals, its plasma frequencies missed the measured ones by 13% in the median and were mostly too high, most of all in the magnets Fe and FeSn, at 1.7 and 2.6 times the measured."}, "notes": ["BoltzTraP2 interpolated the bands from 576 irreducible k-points. The sums over the Fermi surface are at 300 K, without spin–orbit coupling. The plasma frequency is Drude's, unscreened. All electrons are taken to have one mean free path λ, which isn't calculated. Correlations that make electrons heavier are left out."], "structure": {"cell": {"a": 3.04, "c": 8.953}, "sites": [["Ru", "2g", 0, 0, 0.3322], ["Pd", "1a", 0, 0, 0], ["Ga", "1d", 0.5, 0.5, 0.5], ["Ga", "2h", 0.5, 0.5, 0.1799]], "relaxed_in": "r²SCAN", "starting_structure": "a calculated one from the Open Quantum Materials Database"}, "values": {"plasma_frequency_eV": 5.3, "rms_fermi_velocity_1e5_m_per_s": 6.76, "resistivity_times_mean_free_path_1e-16_ohm_m2": 12.7, "lowest_plasma_frequency_eV": 3.76, "highest_plasma_frequency_eV": 5.93, "resistivity_times_mean_free_path_along_best_axis_1e-16_ohm_m2": 10.1, "resistivity_times_mean_free_path_along_worst_axis_1e-16_ohm_m2": 27.1}, "ground_state": {"method": "r²SCAN", "program": "dft", "energy_above_hull_meV_per_atom": 35, "magnetic_order": "none"}, "notes_on_the_results": {"notes": ["The plasma frequency is 5.93 eV in the ab plane and 3.76 along c, with a root mean square of 5.30. On their own k-mesh, these sums have 0.32 states per eV and atom at the Fermi level.", "The resistivity times λ is 10.1 × 10⁻¹⁶ Ω m² in the ab plane and 27.1 along c, with a harmonic mean of 12.7.", "The remaining notes are on the crystal's structure and ground state.", "The crystal lies 35 meV per atom above another structure of this formula, one built by analogy with a form of LiRu₂Ga₃, in space group Cmmm."]}, "run_times": {"this_property": ["r²SCAN single point with band energies, 4 runs (6 atoms, 486 k-points): from 14 s (bands at 98 k-points) to 36 s (bands at 320 k-points) on 4 vCPUs (Intel Xeon), summing to 98 s.", "r²SCAN single point with band energies (6 atoms, 486 k-points, bands at 576 k-points): 8 s on 16 vCPUs (Intel Xeon).", "BoltzTraP2, band interpolation and Boltzmann transport, 3 runs (6 atoms, 7 bands): from 13 s (98 irreducible k-points) to 14 s (234 irreducible k-points) on 4 vCPUs (Intel Xeon), summing to 40 s.", "Together these used 11 vCPU-minutes."]}}